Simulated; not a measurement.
{"step": "Cu(P(CH3)3)(Cp)* → Cu(cyclo[CCHCHCHCH])(P(CH3)3)* + H*", "covered_by": "C2H5*, 11 in the cell, or 6.0 a nm²", "abbreviations": {"Cp": "cyclopentadienyl, C5H5"}, "face": "θ-CuAl₂(001)", "about": "Part of a network of reactions for the thermal atomic layer deposition of CuAl2 on itself. The slab was cut from the crystal at rev-vdW-DF2's lattice (a = 6.044, c = 4.870 Å), and is 7.1 Å thick, with its lowest 55% of atoms held and Al outermost. In rev-vdW-DF2 it had the lowest surface energy of 29 endings of 9 low-index faces that aren't polar, each in its smallest cell, at chemical potentials midway between those of the film's equilibria with its two neighbouring solids. In rev-vdW-DF2's tests of this slab with Cl, CO and an adatom, a finer k-mesh than the energies' moved an energy of adsorption by up to 0.07 eV (5.8%), a wider cell (where the site was the same) by 0.02 eV (1.8%), and more held layers by 0.10 eV (8.0%), where the percentages are of those energies' mean size. The film is taken to be this form of the crystal, though it may grow in another, or be amorphous.", "method": "Plane-wave PAW DFT in our DFT code. rev-vdW-DF2 made the structures and vibrations, from starts that learned potentials proposed, and r²SCAN+rVV10, optB88-vdW and RPBE are single points on those structures. optB88-vdW is close kin to rev-vdW-DF2, so their agreement shows little. RPBE has no dispersion, so it binds large fragments too weakly, to the slab and to each other. A star marks what is adsorbed. Energies are electronic, with no zero-point energy unless they say so. PET-MAD ran with D3 dispersion. The slab is Al80Cu30, with its lowest 60 atoms held, in a cell of 1.83 nm² by 30 Å, with a dipole correction. Its k-mesh is 2×2 shifted for structures and 3×3 for energies, which are extrapolated from a Gaussian smearing of 0.2 eV. Each energy had a search for lower electronic states. rev-vdW-DF2's also tested for a magnet, and the other methods have spin only where it found one. In a bond or a structure the slab's atoms are marked (s) and the layer's (l), and z is from the slab's highest atom under the layer alone. Atoms count as bonded within 1.22 times the sum of their covalent radii plus 0.1 Å, and hollows of different stacking aren't told apart. Wavenumbers are with the slab held still, so by the reduced mass the stretch of a bond to one of its atoms is too low, by up to about half where that atom is much the lighter. The layer is held still too, so the stretch of a heavy atom's bond to one of its light atoms can be several times too low. The layer's copies are spectators, and whatever the equation names is added to them. Every structure has that same count, which stay whole on the slab but are arranged anew, and its energy is taken against the layer alone, as its own search arranged it, which needn't be the lowest way. What is added can squeeze the spectators into the rest of a small cell, which can cost more than on a wide face at this coverage. Only a metal atom that is added, bare or in a complex, may bond to spectators, and not if one of its ligands is their like. Any other bond to one counts as another species, and so as another step. Whether such a layer would form, or last at a process's temperature, isn't tested here. Each reactant and product is at its lowest found, in a cell of its own with the whole layer. But Cu(P(CH3)3)(Cp)* was sought by landing the free molecule, so a lower form may lie behind a barrier. A path may pass through such a form, and the values still count from the given one.", "the_layer_alone_in_rev-vdW-DF2": {"copies_by_their_bonds": {"C to 1 Al": 11}, "it_rebuilds_the_face": "It moves atoms of the slab by up to about 0.9 Å."}, "search": "The learned potential PET-MAD began 18 scans and 40 guesses with the bonds half made, tried tops in 112 further arrangements of the spectators, and refined the lowest. DFT tried 3 of its lowest paths, and a lower one may exist. Moves between sites, of the spectators too, are taken to be faster than the step.", "known_errors": ["Against 15 barriers of small molecules on Ru, Rh, Ir and NiAl, derived from measurements (three are those of functionals that match molecular beams, one of them RPBE), the mean absolute error was 0.41 eV (46% of the mean size) in rev-vdW-DF2, 0.50 (55%) in r²SCAN+rVV10, 0.35 (39%) in optB88-vdW and 0.16 (18%) in RPBE. On average rev-vdW-DF2 put the 7 from the gas 0.56 eV (77%) too low, the 5 splittings on the surface 0.29 eV (31%) too low and the 3 recombinations 0.28 eV (22%) too high. In rev-vdW-DF2, 29 differences between them of over 0.2 eV (0.87 on average) were 58% off, and 86% had the right sign. So rev-vdW-DF2 missed our pass mark (0.2 eV and 25%, with differences under 50% off and 85% right in sign). RPBE met it. Trends between faces are barely tested. No measured case had a halogen, a precursor or a large ligand, or was on Mo or a silicide.", "In all 26 whole reactions that were checked against tabulated enthalpies (of metal halides, carbonyls and RuO₄), all four methods put the way from the gaseous precursor to the film too far uphill, by a mean 1.6 to 1.9 eV a molecule (47% to 57% of the mean size). Their spread doesn't show this error, and how it's shared among the steps is unknown.", "That check is of clean faces. Among spectators only two values were checked, water's binding among O on Ru and CO's barrier to burning among O on Rh (with 0.44 of a layer, against the measured 0.5), and the mean absolute error was 0.18 eV (20% of the mean size) in rev-vdW-DF2, 0.33 (37%) in r²SCAN+rVV10, 0.18 (21%) in optB88-vdW and 0.27 (30%) in RPBE. These are too few for a pass.", "A lower arrangement may exist. A fragment that is no step's reactant has seldom had such a start.", "Of 161 random states and tops on covered faces, a search twice as long from another seed found one lower by over 0.1 eV for 29 (18%), by 1.12 eV at most, and only a higher one for 25. It found one for 1 of the 2 that had none.", "In 14 random cases with no spin in the narrower cells, VASP's r²SCAN+rVV10 gave the saddles' heights over their two ends within 0.008 eV of this program's on average (1.0% of their mean size), and 0.04 eV at worst."], "outcome": "The top is a saddle that was converged on DFT's forces, with a negative curvature along its mode. DFT relaxations from its two sides gave the structures before and after it. Those could stop at 0.05 eV/Å, so either may be a shelf and no true minimum.", "top_above_the_reactants_eV": {"covered": {"rev-vdW-DF2": 2.99, "r²SCAN+rVV10": 2.69, "optB88-vdW": 3.08, "RPBE": 4.01, "range": "1.32 eV, 41% of their mean size (0.39 eV without RPBE)"}, "clean": {"rev-vdW-DF2": 1.05, "r²SCAN+rVV10": 0.99, "optB88-vdW": 1.09, "RPBE": 0.98}}, "top_above_the_free_molecule_eV": {"covered": {"rev-vdW-DF2": 2.41, "r²SCAN+rVV10": 2.1, "optB88-vdW": 2.28, "RPBE": 4.31, "range": "2.21 eV, 80% of their mean size (0.31 eV without RPBE)", "signs": "agree"}, "clean": {"rev-vdW-DF2": -0.72, "r²SCAN+rVV10": -0.79, "optB88-vdW": -0.85, "RPBE": 0.52}}, "rise_of_the_top_from_the_clean_face_eV": {"rev-vdW-DF2": 3.13, "r²SCAN+rVV10": 2.89, "optB88-vdW": 3.13, "RPBE": 3.79, "range": "0.90 eV, 28% of their mean size (0.24 eV without RPBE)", "signs": "agree"}, "rates": {"about": "By transition-state theory, at kT/h over the highest in free energy of the top and the two sides, with no tunnelling, diffusion or count of equivalent paths. Where two fragments meet, a constant is per site, and is to be multiplied by both coverages. The adsorbate's atoms vibrate harmonically on a rigid slab, with imaginary modes and those under 50 cm⁻¹ raised to that, which understates the entropy of what is loosely bound. They leave out the layer's own vibrations and the entropy of its arrangements. The products apart have no energy here, so no rise to them is counted.", "°C": [200, 300, 400], "forward": {"rev-vdW-DF2_zero_point_change_to_the_top_eV": -0.18, "rev-vdW-DF2_prefactor_over_the_top_at_300_°C_per_s": "5.6e+11", "log10_rate_constant_per_s": {"rev-vdW-DF2": [-18.2, -12.9, -9.2], "r²SCAN+rVV10": [-15.0, -10.3, -7.0], "optB88-vdW": [-19.2, -13.8, -9.9], "RPBE": [-29.2, -22.0, -16.9], "range": [14.2, 11.7, 9.9], "range_without_RPBE": [4.2, 3.5, 2.9]}}, "from_the_gas": {"about": "Of an ideal gas that is trapped at every collision, and then either leaves or takes this step, on 15 sites a nm². It assumes a free way to where the path begins, which may be a ready hole in the layer, so the real chance may be orders of magnitude lower.", "collisions_per_site_and_s_at_10_Pa": [5600.0, 5100.0, 4700.0], "log10_chance_per_collision_if_the_way_in_is_free": {"rev-vdW-DF2": [-30.2, -25.8, -22.7], "r²SCAN+rVV10": [-26.9, -23.1, -20.4], "optB88-vdW": [-28.9, -24.7, -21.8], "RPBE": [-50.5, -42.5, -36.9], "range": [23.6, 19.4, 16.5], "range_without_RPBE": [3.3, 2.7, 2.3]}}}, "in_rev-vdW-DF2": {"apart": {"Cu(P(CH3)3)(Cp)*": "it lies clear of the slab"}, "along_the_path": {"before": {"eV_against_the_top_on_the_structures_mesh": -1.65, "parting_C23–H24_Å": 1.09, "bonded": "it lies clear of the slab"}, "top": {"eV_against_the_top_on_the_structures_mesh": 0.0, "parting_C23–H24_Å": 1.65, "bonded": "C to 1 Al; H to 2 Al"}, "after": {"eV_against_the_top_on_the_structures_mesh": -0.84, "parting_C23–H24_Å": 2.86, "bonded": "C to 1 Al; H to 2 Al"}}, "at_the_top": {"bonds_to_the_slab_Å": {"C23–Al(s)": [2.04], "H24–Al(s)": [1.9, 1.92]}, "own_bonds_Å": {"Cu1–P6": 2.16, "C2–P6": 1.83, "P6–C7": 1.83, "P6–C11": 1.83, "Cu1–C17": 2.14, "C15–C17": 1.41, "Cu1–C19": 2.04, "C17–C19": 1.45, "C19–C21": 1.42, "C15–C23": 1.43, "C21–C23": 1.44}, "bader_charge_e": "not given, as its basins were doubtful", "work_function_eV": {"the_layer_alone": 4.17, "with_it": 2.97}, "wavenumbers_cm-1": "1100i 26 34 39 46 72 76 104 144 161 169 182 194 206 209 219 223 252 255 266 347 388 601 625 653 696 709 715 739 750 771 800 809 826 829 831 839 933 934 944 980 1023 1046 1094 1143 1168 1270 1271 1274 1294 1327 1372 1381 1397 1405 1407 1413 1416 1427 2943 2944 2949 3026 3027 3032 3042 3043 3053 3079 3092 3106 3149", "to_the_nearest_spectators_Å": ["H16–H(l) 1.94", "H16–H(l) 2.01", "H22–H(l) 2.08"], "structure_Å": "Cu1 0.00 0.00 4.51; C2 -2.79 0.50 6.17; H3 -3.48 0.18 6.97; H4 -2.34 1.47 6.44; H5 -3.36 0.64 5.24; P6 -1.46 -0.74 5.91; C7 -0.76 -0.92 7.60; H8 -0.26 0.01 7.89; H9 -1.55 -1.16 8.33; H10 -0.02 -1.73 7.60; C11 -2.40 -2.30 5.71; H12 -1.70 -3.14 5.66; H13 -2.98 -2.27 4.78; H14 -3.08 -2.44 6.56; C15 2.40 -0.01 3.02; H16 3.24 -0.69 3.10; C17 1.94 0.79 4.09; H18 2.44 0.91 5.04; C19 0.84 1.60 3.58; H20 0.41 2.48 4.06; C21 0.66 1.24 2.22; H22 -0.04 1.72 1.55; C23 1.67 0.29 1.83; H24 1.18 -0.94 0.84; Al(s) 2.24 0.30 -0.12; Al(s) 0.49 -1.65 -0.80; H(l) 3.49 -2.52 2.52; H(l) 4.80 -1.05 1.89; H(l) -1.75 2.36 2.55"}}, "notes": ["Cu(P(CH3)3)(Cp)* is bound differently on the clean face (Cu to 3 Al; C to 1 Al), so the two faces' values are of unlike states.", "The two faces' tops are bound in unlike ways, so their difference includes a change of path.", "In RPBE the reactant lies above the free molecule at this structure, so barriers and rates from that state mean little there."], "doubts": ["Some of these results are doubtful; see the notes after them."], "notes_on_the_results": {"doubts": ["Cu(P(CH3)3)(Cp)*, with the layer, moves an atom of the slab by about 0.93 Å, so it doesn't simply lie on the face as that was cut.", "On PET-MAD 30 of 112 starts of Cu(P(CH3)3)(Cp)* broke up, so it may split where it reaches the slab, as most of those starts put it in a ready hole in the layer. Its state is only the lowest that stayed whole.", "The top, with the layer, moves an atom of the slab by about 0.88 Å, so it doesn't simply lie on the face as that was cut."]}, "run_times": ["a search for a fragment's layers with the learned potential PET-MAD (250 atoms): 13,438 s on 16 vCPUs (AMD EPYC).", "anneals by molecular dynamics, and relaxations with a learned potential, and not DFT (187 atoms): 64 s on one shared H100.", "relaxations with a learned potential, and not DFT (187 atoms): 2 s on one shared H100.", "rev-vdW-DF2 relaxation of a slab in our DFT code, 5 runs (187 atoms): 114 to 1,828 s each on 16 vCPUs (AMD EPYC, Intel Xeon).", "rev-vdW-DF2 single point on a slab in our DFT code, with a search for lower electronic states, 3 runs (187 atoms): 84 to 333 s each on 16 vCPUs (AMD EPYC, Intel Xeon).", "a search for a fragment's poses with the learned potential PET-MAD (134 atoms): 1,659 s on 16 vCPUs (Intel Xeon).", "a search for a step's saddles with the learned potential PET-MAD, 2 runs (134 to 211 atoms): 1,511 to 3,436 s each on 16 vCPUs (AMD EPYC, Intel Xeon).", "a search for a fragment's poses among spectators with the learned potential PET-MAD (211 atoms): 5,208 s on 16 vCPUs (AMD EPYC).", "rev-vdW-DF2 search for a saddle and its ends in our DFT code, with the learned potential PET-MAD choosing the steps (211 atoms): 2,129 s on 16 vCPUs (AMD EPYC).", "r²SCAN+rVV10 single point on a slab in our DFT code, with a search for lower electronic states (187 atoms): 352 s on 16 vCPUs (AMD EPYC).", "optB88-vdW single point on a slab in our DFT code, with a search for lower electronic states (187 atoms): 82 s on 16 vCPUs (AMD EPYC).", "RPBE single point on a slab in our DFT code, with a search for lower electronic states (187 atoms): 69 s on 16 vCPUs (AMD EPYC).", "rev-vdW-DF2 single point on a slab in our DFT code, with a search for lower electronic states (211 atoms): 203 s on 32 vCPUs (AMD EPYC).", "r²SCAN+rVV10 single point on a slab in our DFT code, with a search for lower electronic states (211 atoms): 176 s on 32 vCPUs (AMD EPYC).", "optB88-vdW single point on a slab in our DFT code, with a search for lower electronic states (211 atoms): 60 s on 32 vCPUs (AMD EPYC).", "RPBE single point on a slab in our DFT code, with a search for lower electronic states (211 atoms): 49 s on 32 vCPUs (AMD EPYC).", "rev-vdW-DF2 force constants of an adsorbate by finite differences in our DFT code, 4 runs (211 atoms): 982 to 1,600 s each on 16 vCPUs (AMD EPYC, Intel Xeon)."]}